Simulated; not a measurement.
{"step": "Si–H–Si → Si–Si + H on a nearby anion, in a cell of charge +1", "site": "a vacancy of O", "place": "5.1 Å into the amorphous SiO₂ from interface 1, β-Ga₂O₃(-201) under amorphous SiO₂", "stack": "amorphous SiO₂ on β-Ga₂O₃(-201)", "series": ["the reactions of one O vacancy (at O195, a vacancy of O) in a stack of amorphous SiO₂ on β-Ga₂O₃(-201), by the reagent", "the step Si–H–Si → Si–Si + H on a nearby anion, in a cell of charge +1, at the O vacancy of amorphous SiO₂ in a stack of amorphous SiO₂ on β-Ga₂O₃(-201), by its depth at interface 1, β-Ga₂O₃(-201) under amorphous SiO₂"], "model": "The clean cell has 249 atoms and is 10.6 × 10.6 Å in the plane. It repeats 14 Å of β-Ga₂O₃ and 13 Å of amorphous SiO₂, with no vacuum. The periodic stack has 14 Å of β-Ga₂O₃(-201), at its own lattice, and 13 Å of amorphous SiO₂, with two abrupt interfaces and no hydrogen. The glass was melted and quenched between the crystal's faces, with springs to keep the crystal whole, on the learned potential NEP89, and then annealed on the learned potential PET-MAD, while a restraint kept the layers from polarising along the normal. This one was chosen from 8 that r²SCAN relaxed, by their energies, gaps, built-in fields and odd coordinations. r²SCAN aged it by keeping whichever of 210 local disturbances lowered it, and relaxed its atoms and its period. In r²SCAN its highest filled orbital is a tail state, mostly on one O atom. It is one model of many possible local structures. In HSE06 the clean stack has filled states on O up to 0.4 eV over the crystal's valence edge, which can take a hole from a defect.", "method": "Plane-wave PAW DFT in our DFT code, with waves that fade out about a cutoff of 510 eV and end at 561, the one k-point (¼, ¼, ¼) and 0.01 eV of Gaussian smearing. A model of springs sketched routes for this step, with its possible partners and the sides from which they meet. A learned potential followed those, and proposed 4 routes. The meta-GGA r²SCAN took a single point at each one's top, and relaxed the ends of each, with all atoms free in a fixed lattice. It ran a climbing-image nudged elastic band of five inner images on 3 of them, and the one with about the lowest top is given, with a preference for the named bonds and for low ends. The screened hybrid HSE06 then relaxed that route's ends and band again. The values in the double range-separated hybrid HISS are single points on HSE06's structures. A charge's periodic images are removed by this study's own solution of Komsa and Pasquarello's model for layered dielectrics. A band edge is the bulk's in the same functional, lined up by the potential in its layer. Every functional's start, top and end were solved with a search for lower electronic states. This is one step at one site of one model, and another mechanism can be lower. The energies have no vibrations, tunnelling or temperature.", "known_errors": "Against 10 measured activation energies of H₂'s reaction with dangling bonds and of the H's loss, with zero-point terms, HSE06 was 0.35 eV off on average (16% of their size). That missed our marks, but beat predicting no change between like cases. The others' mean misses were: HISS 0.36 eV (17%), r²SCAN 0.39 eV (18%). At the Si and Ge of a channel, its barriers counted from H₂ in the gas were on average 0.33 eV too low (21%), and its energies to free an H atom 0.48 eV too high (18%). Some of the measured barriers count from H₂ dissolved in the oxide, which could move that first error by 0.1 eV (6%) either way. Those are all in Si, SiGe, SiC or SiO₂, and no other material's, passivant's or step's energy was checked. In 162 cases drawn at random, a wider search from another seed found a top over 0.1 eV lower in r²SCAN for 11, by up to 1.05 eV (65% of its barrier). In 124 cases, VASP's r²SCAN barrier on the same structures differed by 0.01 eV on average (0.9%).", "notes": ["In r²SCAN another route's end, with the products placed otherwise, lies 0.30 eV under this one's, so the barrier from there is that much higher."], "conventions": "The reaction energy is the end's less the start's. Each is this route's own local minimum, with the reactants or the products side by side, and their lowest form can lie well under it. Atoms keep their numbers in the clean stack, but for added ones and the site's own H, which follow those, and z runs across the layers. Each near atom is given in one periodic image, so a bond may cross the cell's edge. An IAO charge is an atom's charge in our DFT code's intrinsic atomic orbitals. This thin cell's gap is wider than the bulk's, so it can hold a carrier on atoms that it would leave in a thick layer.", "bonds_in_HSE06": {"broken": ["Si155–H250", "Si162–H250"], "formed": ["Si155–Si162", "O192–H250"]}, "barrier_eV": {"HSE06": 2.38, "HISS": 2.67, "r²SCAN": 2.44}, "reverse_barrier_eV": {"HSE06": 1.71, "HISS": 1.91, "r²SCAN": 1.62}, "reaction_energy_eV": {"HSE06": 0.67, "HISS": 0.76, "r²SCAN": 0.82}, "agreement_of_the_functionals": {"spread_of_the_barrier": "0.29 eV, or 12% of HSE06's barrier", "all_give_the_reaction_energy_one_sign": true}, "paths": {"HSE06": {"distance_along_it_angstrom": [0.0, 0.76, 1.43, 2.13, 2.85, 3.48, 4.25], "uncorrected_energy_eV": [0.0, 0.11, 0.84, 2.39, 1.17, 0.76, 0.68], "lengths_angstrom": {"Si155–Si162": [3.11, 3.17, 3.08, 2.83, 2.57, 2.46, 2.43], "Si155–H250": [1.68, 1.64, 1.57, 1.91, 2.39, 2.62, 2.77], "Si162–H250": [1.65, 1.67, 1.72, 1.74, 2.13, 2.25, 2.26], "O192–H250": [2.42, 2.29, 1.87, 1.24, 0.97, 0.98, 0.98]}}, "r²SCAN": {"distance_along_it_angstrom": [0.0, 0.62, 1.22, 1.89, 2.55, 3.24, 3.87], "uncorrected_energy_eV": [0.0, 0.13, 0.92, 2.45, 1.29, 0.88, 0.83], "lengths_angstrom": {"Si155–Si162": [3.11, 3.15, 3.04, 2.79, 2.57, 2.45, 2.43], "Si155–H250": [1.68, 1.63, 1.59, 1.93, 2.42, 2.67, 2.81], "Si162–H250": [1.65, 1.66, 1.7, 1.73, 2.11, 2.25, 2.27], "O192–H250": [2.42, 2.24, 1.87, 1.26, 0.98, 0.98, 0.98]}}}, "hydrogen's_vibrations_in_r²SCAN": {"moving_atoms_with_all_others_held": ["H250"], "harmonic_modes_per_cm": {"start": [883, 1077, 1708], "top": ["1386i", 682, 1673], "end": [586, 1136, 3344]}, "zero_point_energy_to_add_eV": {"barrier": {"H": -0.081, "D": -0.058}, "reverse_barrier": {"H": -0.168, "D": -0.119}, "reaction_energy": {"H": 0.087, "D": 0.061}}}, "rates": {"about": "Estimates as (kT/h) exp(−barrier/kT), with any zero-point term above, and with no entropy or tunnelling. They are for atoms that already lie as at that end, so the supply of a reactant isn't in them. A barrier under 0.15 eV has none, nor has a path with no top between its ends, or an end that is held or that lies over a dip. The isotope ratio is from the harmonic partition functions of the modes above. An error of 0.1 eV is a factor of 18 at 125 °C, and of 6 at 400 °C.", "forward at 125 °C": {"log10_per_second": {"HSE06": -16.2, "HISS": -19.9, "r²SCAN": -16.9}, "spread_in_decades": 3.7, "rate_over_that_with_D_for_every_moving_H": 2.0}, "forward at 400 °C": {"log10_per_second": {"HSE06": -4.1, "HISS": -6.2, "r²SCAN": -4.5}, "spread_in_decades": 2.1, "rate_over_that_with_D_for_every_moving_H": 1.6}, "reverse at 125 °C": {"log10_per_second": {"HSE06": -6.6, "HISS": -9.1, "r²SCAN": -5.5}, "spread_in_decades": 3.6, "rate_over_that_with_D_for_every_moving_H": 4.4}, "reverse at 400 °C": {"log10_per_second": {"HSE06": 1.6, "HISS": 0.1, "r²SCAN": 2.3}, "spread_in_decades": 2.2, "rate_over_that_with_D_for_every_moving_H": 2.5}}, "electrons_in_HSE06": {"gap of β-Ga₂O₃, eV": 4.19, "start": {"iao_charges": {"H250": -0.24, "Si162": 1.72, "Si155": 1.79, "O192": -0.91}, "localised orbitals over the valence edge of β-Ga₂O₃": [{"eV": 4.72, "spin": "both", "filling": 0.0, "largest_shares": {"H250": 0.1, "Si155": 0.07, "Si162": 0.07, "O209": 0.03}}]}, "top": {"iao_charges": {"H250": 0.23, "Si162": 1.52, "Si155": 1.46, "O192": -0.85}, "localised orbitals over the valence edge of β-Ga₂O₃": [{"eV": 5.12, "spin": "both", "filling": 0.0, "largest_shares": {"Si162": 0.32, "H250": 0.18, "Si155": 0.09, "O248": 0.08}}]}, "end": {"iao_charges": {"H250": 0.42, "Si162": 1.31, "Si155": 1.46, "O192": -0.74}, "localised orbitals over the valence edge of β-Ga₂O₃": [{"eV": -1.01, "spin": "both", "filling": 1.0, "largest_shares": {"Si162": 0.11, "Si155": 0.09, "O234": 0.05, "O187": 0.04}}, {"eV": 6.42, "spin": "both", "filling": 0.0, "largest_shares": {"Si162": 0.21, "Si155": 0.11, "O209": 0.07, "O197": 0.03}}]}}, "ends_in_HSE06": {"start": [{"atom": "H250", "bonds_angstrom": {"Si162": 1.648, "Si155": 1.682}, "bond_angles_degrees": [138.3]}, {"atom": "Si162", "bonds_angstrom": {"O192": 1.577, "O187": 1.582, "O209": 1.595, "H250": 1.648}, "bond_angles_degrees": [97.3, 105.5, 111.3, 112.9, 113.4, 115.1]}, {"atom": "Si155", "bonds_angstrom": {"O201": 1.571, "O234": 1.579, "O197": 1.585, "H250": 1.682}, "bond_angles_degrees": [100.7, 101.4, 103.5, 108.6, 116.4, 122.4]}, {"atom": "O192", "bonds_angstrom": {"Si162": 1.577, "Si181": 1.645}, "bond_angles_degrees": [124.5]}], "end": [{"atom": "H250", "bonds_angstrom": {"O192": 0.98}}, {"atom": "Si162", "bonds_angstrom": {"O209": 1.617, "O187": 1.619, "O192": 1.75, "Si155": 2.429}, "bond_angles_degrees": [95.3, 96.7, 100.8, 105.3, 106.9, 141.7]}, {"atom": "Si155", "bonds_angstrom": {"O201": 1.598, "O234": 1.611, "O197": 1.656, "Si162": 2.429}, "bond_angles_degrees": [96.4, 103.3, 103.4, 110.4, 115.6, 126.9]}, {"atom": "O192", "bonds_angstrom": {"H250": 0.98, "Si181": 1.736, "Si162": 1.75}, "bond_angles_degrees": [108.3, 113.6, 129.4]}]}, "near_atoms_in_HSE06_angstrom": {"start": {"H250": [-0.12, 0.55, 1.12], "O192": [-0.91, -0.58, -0.86], "Si162": [-1.47, 0.46, 0.18], "Si155": [1.44, 1.17, 1.02], "O197": [1.99, 0.57, -0.34], "O187": [-1.63, 1.89, -0.46], "Si181": [-1.7, -1.04, -2.23], "O209": [-2.76, -0.01, 0.98], "O221": [0.44, -2.81, 1.17], "O234": [1.17, 2.72, 1.05], "O201": [2.02, 0.74, 2.42], "Si156": [2.9, -0.35, -1.39], "O207": [1.93, -1.2, -2.37], "O245": [-0.55, -1.93, -2.95], "O248": [-1.82, 2.59, 1.98], "O231": [-1.62, -1.76, 2.39], "Si180": [0.95, -2.49, -2.56], "O227": [-2.13, 0.26, -3.06], "O225": [1.01, -3.37, -1.21], "Si164": [-1.9, 3.2, 0.49], "O205": [-2.95, -1.91, -1.7], "Si154": [-2.85, -0.74, 2.46], "O233": [-2.14, -3.34, 0.38], "O215": [1.55, 1.84, -3.2], "Si159": [0.92, 3.99, 0.05], "O226": [-2.45, 0.44, 3.48], "Si179": [3.09, 0.98, 3.66]}, "top, those over 0.1 Å from the start": {"H250": [0.0, 0.0, 0.0], "O192": [-0.95, -0.45, -0.66], "Si162": [-1.53, 0.71, 0.44], "Si155": [1.22, 1.09, 0.98], "O187": [-1.83, 1.93, -0.58], "Si181": [-1.65, -0.94, -2.12], "O201": [1.86, 0.69, 2.4], "O207": [2.03, -1.21, -2.32], "O245": [-0.48, -1.82, -2.79], "O248": [-1.78, 2.24, 1.79], "O205": [-2.91, -1.83, -1.61], "O226": [-2.52, 0.37, 3.54], "Si179": [3.0, 0.91, 3.56]}, "end, those over 0.1 Å from the start": {"H250": [0.2, -0.25, -1.16], "O192": [-0.72, -0.44, -0.9], "Si162": [-1.14, 0.6, 0.44], "Si155": [1.15, 1.09, 1.06], "O197": [1.85, 0.5, -0.31], "O209": [-2.48, -0.14, 0.99], "O201": [1.88, 0.7, 2.43], "O231": [-1.67, -1.91, 2.56], "O205": [-2.9, -1.8, -1.51], "Si179": [3.01, 0.96, 3.59]}}, "other_routes_in_r²SCAN": ["Its top lies 0.06 eV over the given one's.", "Its top lies 0.16 eV over the given one's."], "run_times": ["r²SCAN relaxation in our DFT code (249 atoms): 51 s on 16 vCPUs (AMD EPYC).", "r²SCAN single point with a search for lower states in our DFT code, 4 runs (249 atoms): 101 to 166 s each on 16 vCPUs (AMD EPYC).", "sketches of the reaction's routes from a model of springs: 4 s on 2 vCPUs (AMD EPYC).", "searches for saddles and their ends with a learned potential, and not DFT (249 atoms): 16 s on one shared H100.", "r²SCAN single point in our DFT code, 4 runs (249 atoms): 54 to 91 s each on 16 vCPUs (AMD EPYC, AMD EPYC 9755, Intel Xeon).", "r²SCAN relaxation of a reaction's end in our DFT code, 8 runs (249 atoms): 73 to 158 s each on 16 vCPUs (AMD EPYC, AMD EPYC 9755, Intel Xeon 6975P-C).", "r²SCAN elastic band in our DFT code, 3 runs (249 atoms): 809 to 1,287 s each on 16 vCPUs (AMD EPYC 9755, Intel Xeon).", "HSE06 relaxation in our DFT code (249 atoms): 293 s on 16 vCPUs (AMD EPYC).", "HSE06 single point with a search for lower states in our DFT code (249 atoms): 37 s on one H200.", "HSE06 relaxation of a reaction's end in our DFT code, 2 runs (249 atoms): 200 to 482 s each on 16 vCPUs (AMD EPYC, Intel Xeon).", "HSE06 elastic band in our DFT code (249 atoms): 2,774 s on 32 vCPUs (AMD EPYC).", "HSE06 single point with a search for lower states in our DFT code, 3 runs (249 atoms): 35 to 36 s each on one H100.", "HISS single point with a search for lower states in our DFT code, 4 runs (249 atoms): 50 to 61 s each on one H100.", "r²SCAN displacements of hydrogen in our DFT code, 3 runs (249 atoms): 159 to 381 s each on 16 vCPUs (AMD EPYC, Intel Xeon)."]}